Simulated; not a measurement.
{"formula": "Nb6FePt", "space_group": "Pm-3", "property": "altermagnetism and spin splitting", "method": {"name": "r²SCAN", "program": "dft", "known_error": "Its classing of a given order agreed with a second analysis for all 137 antiferromagnets in our tests, so it is as sure as the calculated order and structure."}, "notes": ["In the calculated order, spins are opposed in all of the Fe–Fe pairs at 5.14 Å and in none at 7.27 Å. The real crystal's pattern can be another.", "The values leave out spin–orbit coupling.", "The remaining notes are on the crystal's structure and ground state.", "r²SCAN puts the magnetic metals Cr, Fe and Co too low in energy beside many of their compounds, so one that has been made can seem unstable, most of all where that element is among its competing phases.", "r²SCAN can give a metal moments that are too large, or that the real one lacks, and can choose the wrong order."], "structure": {"cell": {"a": 5.143}, "sites": [["Nb", "6f", 0.2471, 0, 0.5], ["Fe", "1a", 0, 0, 0], ["Pt", "1b", 0.5, 0.5, 0.5]], "relaxed_in": "r²SCAN", "starting_structure": "a calculated one, made by putting other elements into a structure from the Materials Project or the Crystallography Open Database and relaxing it with the learned potential PET-OMat"}, "values": {"is_altermagnet": false, "largest_spin_moment_within_a_sphere_μB": 2.64}, "ground_state": {"method": "r²SCAN", "program": "dft", "energy_above_hull_meV_per_atom": 21, "magnetic_order": "antiferromagnetic"}, "notes_on_the_results": {"notes": ["It isn't an altermagnet, since a translation takes one spin's atoms to the other's, which makes the two spins' bands the same at every k-point. None of the orders that were searched is one."]}}